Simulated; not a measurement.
{"formula": "Ru(TeO3)2", "space_group": "P2_1/c", "property": "orbital make-up of the electronic states", "method": {"name": "r²SCAN, with Löwdin's projections of the states", "program": "our DFT code", "known_error": "In our tests on 61 crystals, our DFT code and VASP agreed within 0.05 eV on a centre and 1 point on a share nine times in ten, but another choice of orbitals often changes a share by 10 to 60% of itself, and typically moves a centre by 0.1 eV, or by 0.3 for an early metal's d and 0.7 for a metal's p."}, "notes": ["Our DFT code projects the states on free atoms' orbitals, made orthogonal by Löwdin's method, and our own script averages over energy, so counts and shares are approximate.", "A shell's centre is the mean energy of the middle 80% of its filled states, over all its element's atoms, and its marks are the means around their 10% and 90% points. Its count includes its share of the bonds, so a formally empty shell has one too.", "What a shell has below the lowest energy that is counted, as in the 2s bands of N, O and F, is left out, so its count can be short.", "Energies are from the valence-band top, and states are counted down to −12 eV, or −17 for Te 5s. A shell may have gaps between its marks, so its centre is a mean and needn't be a level. Weight in a distant band can pull a mark far out, and the centre too.", "The shares of the highest filled and the lowest empty state are means over any states that are degenerate with them. Those within 0.3 eV can differ, since a flatter band nearby can outweigh that state.", "The rest of the states lies in shells that aren't named, such as most elements' outer s, or in no orbital, as between the atoms. Most metals' empty p shells aren't projected on, so their neighbours' counts and shares take in part of that weight.", "These states are calculated without spin–orbit coupling, which would split Te 5p.", "The remaining notes are on the crystal's structure and ground state.", "The magnetic orders were compared without spin–orbit coupling, which is strong on Ru, and can change which is lowest.", "r²SCAN can choose the wrong magnetic order, or give one to a crystal that really has none."], "caution": "The crystal's structure or ground state is in some doubt; see the notes after the results.", "structure": {"cell": {"a": 5.402, "b": 7.105, "c": 9.17, "beta": 123.76}, "sites": [["Ru", "2a", 0, 0, 0], ["Te", "4e", 0.3122, 0.1585, 0.7903], ["O", "4e", 0.1869, 0.0881, 0.2468], ["O", "4e", 0.2757, 0.7145, 0.5845], ["O", "4e", 0.3067, 0.1516, -0.0032]], "relaxed_in": "r²SCAN", "starting_structure": "a calculated one from the Open Quantum Materials Database"}, "values": {"filled_shells": {"Ru 4d": {"electrons_per_atom": 5.9, "centre_eV": -3.61, "lower_mark_eV": -7.0, "upper_mark_eV": -0.4}, "Te 5s": {"electrons_per_atom": 1.4, "centre_eV": -9.38, "lower_mark_eV": -11.3, "upper_mark_eV": -2.8}, "Te 5p": {"electrons_per_atom": 1.9, "centre_eV": -5.32, "lower_mark_eV": -7.1, "upper_mark_eV": -2.0}, "O 2p": {"electrons_per_atom": 4.9, "centre_eV": -4.11, "lower_mark_eV": -7.2, "upper_mark_eV": -2.1}}, "shares_within_0.3_eV_of_the_valence_band_top_percent": {"Ru 4d": 67, "O 2p": 22, "Te 5p": 8, "the rest": 3}, "shares_within_0.3_eV_of_the_conduction_band_bottom_percent": {"Ru 4d": 68, "O 2p": 23, "Te 5p": 6, "the rest": 3}, "shares_of_the_highest_filled_state_percent": {"Ru 4d": 61, "O 2p": 26, "Te 5p": 8, "the rest": 4}, "shares_of_the_lowest_empty_state_percent": {"Ru 4d": 69, "O 2p": 20, "Te 5p": 8, "the rest": 3}}, "ground_state": {"method": "r²SCAN", "program": "our DFT code", "energy_above_hull_meV_per_atom": 39, "magnetic_order": "antiferromagnetic"}, "notes_on_the_results": {"notes": ["The remaining notes are on the crystal's structure and ground state.", "Without a U, the gap in r²SCAN of a compound with moments on an open d shell can be several times too narrow."]}, "run_times": {"this_property": ["Our DFT code, r²SCAN single point with density of states (36 atoms, 4×4×4 k-mesh, 392-point k-mesh for the density of states, spin-polarised): 2.9 min on 16 vCPUs (AMD EPYC)."]}}